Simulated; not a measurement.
{"formula": "BaInAmO4", "space_group": "P2_1/c", "property": "Bader charges", "method": {"name": "r²SCAN, with Bader's analysis of the density", "program": "our DFT code", "known_error": "In our tests on over 100 crystals, our DFT code's and VASP's mean charges of an element differed by 0.01 e in the median, and by about 0.3 e at most, in perchlorates, where our DFT code's match a calculation with all the electrons."}, "notes": ["A Bader charge is not an oxidation state: in a salt it's usually smaller, and in an alloy it also counts how the atoms share the space.", "Our own script averages the atoms' charges, and gives any maximum of the density on a bond between two like atoms of a non-metal or metalloid to those atoms.", "The values leave out spin–orbit coupling.", "The remaining notes are on the crystal's structure and ground state.", "Nearly all the compounds of Am from which the hull is built are copies of like elements' compounds, so a missing competing phase is likelier than usual.", "A partly filled 5f shell has several states in r²SCAN, and a calculation can end in one that is up to 0.1 eV per atom above the lowest, with another gap and another ranking of the magnetic orders. In our tests against measurement, r²SCAN bound trivalent americium too weakly, by about 0.8 eV for each Am atom, and tetravalent by 0.4. So it can make americium divalent where it really isn't.", "The ground state's moments on americium are the spins alone, without the orbital moments that spin–orbit coupling brings. In trivalent americium, the usual kind, the orbital moment cancels the spin, so americium may really have no moment.", "r²SCAN puts the filled 5f levels of americium too high and the empty ones too low, so the real gap may be much wider than r²SCAN's, as it was by 1.5 to 2 eV in our tests of three dioxides.", "r²SCAN can choose the wrong magnetic order, or give one to a crystal that really has none."], "caution": "The crystal's structure or ground state is in some doubt; see the notes after the results.", "values": {"mean_charges_e": {"Ba": 1.56, "In": 1.92, "Am": 2.0, "O": -1.37}, "mean_basin_volumes_Å3": {"Ba": 24.0, "In": 11.3, "Am": 18.6, "O": 14.2}}, "structure": {"cell": {"a": 9.07, "b": 6.042, "c": 8.332, "beta": 103.72}, "sites": [["Ba", "4e", 0.1497, 0.2484, 0.033], ["In", "4e", 0.1692, 0.7441, 0.2933], ["Am", "4e", 0.4552, 0.7429, 0.6052], ["O", "4e", 0.0143, 0.0138, 0.2274], ["O", "4e", 0.1887, 0.6894, 0.0486], ["O", "4e", 0.3449, 0.0203, 0.8806], ["O", "4e", 0.3888, 0.5524, 0.829]], "relaxed_in": "r²SCAN", "starting_structure": "a guess, made by putting other elements into another crystal's structure, with its cell estimated from like compounds, by learned potentials and a fit to DFT's volumes"}, "ground_state": {"method": "r²SCAN", "program": "our DFT code", "energy_above_hull_meV_per_atom": 13, "magnetic_order": "ferromagnetic", "kind_of_order_is_decided_in_this_method": false}, "notes_on_the_results": {"notes": ["The remaining notes are on the crystal's structure and ground state.", "The magnetic order is undecided, since the lowest states are too close to rank with confidence."]}, "run_times": {"this_property": ["Our DFT code, r²SCAN single point with Bader charges (28 atoms, 96 k-points, spin-polarised): 2.9 min on 16 vCPUs (Intel Xeon)."]}}